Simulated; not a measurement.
{"formula": "Ta1.5Ru0.5O5", "space_group": "C2/c", "property": "random alloy", "of": {"alloy": "(Ta1-xRux)2O5", "x": 0.25}, "method": {"name": "r²SCAN on a special quasirandom cell of 56 atoms, at 0 K and without the entropy of mixing; the gap is HSE06's without spin–orbit coupling, from that cell's highest filled level to its lowest empty one", "program": "The DFT code, and icet 4.0 for the arrangement", "known_error": "In our one test on a magnet of a 4d or 5d metal HSE06's gap was about 2 eV wider than the measured one, and in 44 magnetic insulators of 3d metals it missed by 0.7 eV on average."}, "notes": ["The gap is that of one small arrangement, whose outermost levels may lie on a few atoms, so it can differ in a larger cell.", "Without a U, r²SCAN's gap in a compound with moments on an open d shell can be several times too narrow, or missing.", "HSE06 can hold up the moments of an open d shell, and open a false gap in a compound that is really a metal, or make a real gap far too wide.", "r²SCAN can choose the wrong magnetic order for an end member, or give one to a crystal that really has none.", "Spin–orbit coupling is left out, though it is strong on Ru, and can change or remove the moments, and with them the order and any gap.", "The cell holds only 4 Ru atoms, so it is a rough stand-in for a random alloy.", "The distances are means over each shared site's 6 nearest atoms.", "The formation energy is relative to hcp Ru, bcc Ta and O₂ molecules."], "values": {"band_gap_eV": 2.2, "mixing_energy_meV_per_atom": 29.0, "interaction_parameter_eV_per_shared_site": 0.54, "formation_energy_eV_per_atom": -2.546, "net_spin_moment_μB_per_atom": 0.0, "mean_sizes_of_spin_moments_in_atomic_spheres_μB": {"Ru": 1.23}, "density_g_per_cm3": 8.16, "volume_Å3_per_atom": 11.69, "volume_above_vegards_law_percent": 0.6, "mean_nearest_neighbour_distances_Å": {"Ta–O": 2.0, "Ru–O": 1.95}}, "structure": {"cell": {"a": 12.718, "b": 4.835, "c": 5.476, "beta": 103.64}, "sites": [[{"Ta": 0.75, "Ru": 0.25}, "8f", 0.1406, 0.2482, 0.2713], ["O", "4e", 0, 0.1029, 0.25], ["O", "8f", 0.109, 0.4419, 0.9737], ["O", "8f", 0.2045, 0.0731, 0.6286]], "relaxed_in": "r²SCAN", "starting_structure": "one between the relaxed Ta2O5 and Ru2O5, both begun in the structure of Ta2O5, which is a calculated one from the Open Quantum Materials Database"}, "ground_state": {"method": "r²SCAN", "program": "dft", "energy_above_hull_meV_per_atom": 29}, "notes_on_the_results": {"notes": ["The cell's spins were started in the antiferromagnetic order that was found for Ru2O5. No other start was tried, so a lower state may exist, and a real alloy's spins may be disordered. The mixing energy is taken from each end member's own lowest state, which for Ta2O5 has no moments.", "The structure is the supercell's average, in Ta2O5's symmetry, and the atoms lie up to 0.16 Å from its sites. A learned potential took the relaxation's first steps, and DFT finished it."]}, "run_times": {"this_property": ["r²SCAN single point, 3 runs (14 atoms): from 3 s (48 k-points) to 30 s (240 k-points) on 4 vCPUs (Intel Xeon), summing to 59 s.", "r²SCAN relaxation (14 atoms, 60 k-points, 6 steps): 5 s on 16 vCPUs (Intel Xeon).", "r²SCAN single point with band energies, 2 runs (14 atoms, 60 k-points): 5 s (bands at 39 k-points) and 8 s (bands at 134 k-points) on 16 vCPUs (Intel Xeon).", "r²SCAN single point with band energies (14 atoms, 60 k-points, bands at 17 k-points): 3 s on one H100 GPU.", "r²SCAN+SOC single point with band energies (14 atoms, 48 k-points, bands at 12 k-points): 3 s on one H100 GPU.", "The learned potential PET-MAD, first guess at the structure, which DFT may not use (14 atoms): 11 s on 4 vCPUs (AMD EPYC).", "r²SCAN single point, 6 runs (14 atoms): from 12 s (75 k-points, spin-polarised) to 35 s (120 k-points, spin-polarised, light settings) on 4 vCPUs, summing to 2.2 min.", "r²SCAN single point, 10 runs: from 4 s (14 atoms, 120 k-points, spin-polarised, light settings) to 2.3 min (56 atoms, 150 k-points, spin-polarised) on 16 vCPUs, summing to 6.9 min.", "r²SCAN relaxation, 5 runs: from 13 s (14 atoms, 288 k-points, 6 steps) to 2.7 min (28 atoms, 140 k-points, spin-polarised, 7 steps) on 16 vCPUs, summing to 6.2 min.", "r²SCAN single point with band energies, 5 runs (spin-polarised): from 41 s (14 atoms, 672 k-points, bands at 98 k-points) to 15 min (56 atoms, 150 k-points, bands at 15 k-points) on 16 vCPUs, summing to 28 min.", "The learned potential PET-OMat, relaxations of the shaken end members, with the choice of their supercell (56 atoms): 21 s on 4 vCPUs (AMD EPYC).", "icet and the learned potential PET-OMat, search for a special quasirandom structure, and its relaxation to start DFT from (56 atoms): 29 s on 4 vCPUs (AMD EPYC).", "HSE06 single point with band energies (56 atoms, 12 k-points, bands at 4 k-points, spin-polarised): 2.4 min on 32 vCPUs (Intel Xeon).", "Together these used 13 vCPU-hours and 5 s of an H100.", "Of these, the runs added for a random alloy's supercell (methods run: r²SCAN, a learned potential, HSE06) used 13 vCPU-hours and 3 s of an H100.", "A calculation may also rest on runs that weren't added for it.", "Its runs, timed or not, include those on its pure end members."]}}